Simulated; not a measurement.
{"formula": "C9H13NOS2", "space_group": "P2_1/m", "property": "band gap under pressure", "method": {"name": "r²SCAN+rVV10, from cells of slightly less and more volume with the shape and atoms relaxed, at 0 K", "program": "dft", "known_error": "In our tests of r²SCAN on nine mostly stiff crystals without moments, the gap's dE/d ln V was on average 1.0 eV from the measured one and its dE/dP 7 meV per GPa, though a soft crystal's error per GPa can be many times that."}, "notes": ["Its molecules, chains or layers are only weakly bound to one another, so the modulus, and any slope per GPa, is rough.", "The remaining notes are on the crystal's structure and ground state.", "In a crystal of molecules, the gap in r²SCAN+rVV10 was typically 35 to 45% narrower than by G₀W₀ in our tests."], "caution": "Some of these results are doubtful; see the notes after them.", "structure": {"cell": {"a": 7.223, "b": 6.88, "c": 10.226, "beta": 108.2}, "sites": [["C", "2e", 0.0943, 0.25, 0.1901], ["C", "2e", 0.184, 0.25, 0.0754], ["C", "2e", 0.709, 0.25, 0.5038], ["C", "2e", 0.772, 0.25, 0.2354], ["C", "2e", 0.8089, 0.25, 0.0006], ["C", "4f", 0.1945, 0.5655, 0.6773], ["C", "4f", 0.3253, 0.5674, 0.5854], ["H", "2e", 0.6141, 0.25, 0.5687], ["H", "2e", 0.6217, 0.25, 0.1668], ["H", "2e", 0.8597, 0.25, 0.5735], ["H", "4f", 0.0416, 0.5577, 0.6143], ["H", "4f", 0.2255, 0.0617, 0.745], ["H", "4f", 0.2756, 0.1213, 0.0838], ["H", "4f", 0.2988, 0.0632, 0.5215], ["H", "4f", 0.4785, 0.5628, 0.6494], ["O", "2e", 0.1881, 0.25, 0.3107], ["N", "2e", 0.8906, 0.25, 0.1406], ["S", "2e", 0.575, 0.25, 0.9117], ["S", "2e", 0.9848, 0.25, 0.9166]], "relaxed_in": "r²SCAN+rVV10", "starting_structure": "a measured one from the Crystallography Open Database"}, "values": {"gap_slope_with_pressure_meV_per_GPa": -41.2, "gap_slope_with_log_volume_eV": 0.47, "least_direct_gap_slope_with_log_volume_eV": -0.26, "hydrostatic_bulk_modulus_GPa": 11.5}, "ground_state": {"method": "r²SCAN+rVV10", "program": "dft", "energy_above_hull_meV_per_atom": 122, "band_gap_eV": 2.96, "magnetic_order": "none"}, "notes_on_the_results": {"notes": ["With 2% less and more volume (steps of 0.02 in ln V), and the shape and atoms relaxed, the pressure changes by +0.25 and −0.21 GPa, which is a bulk modulus of 11.5 GPa. Each 1% of volume changes a by 0.25%, b by 0.35% and c by 0.38%, and the angles too.", "The r²SCAN+rVV10 gap changes by −10 meV when squeezed and by +9 meV when stretched, so dE/d ln V is 0.47 eV and dE/dP is −41.2 meV per GPa.", "The least direct gap changes by +6 meV when squeezed and by −5 meV when stretched, so its dE/d ln V is −0.26 eV and its dE/dP is 22.8 meV per GPa.", "A slope of under 1 eV in the volume is within the method's error, so even its sign is unsure.", "The remaining notes are on the crystal's structure and ground state.", "Its volume ends 7% smaller than in the measured structure from which it began. The calculation leaves out thermal and zero-point expansion."]}, "run_times": {"this_property": ["r²SCAN+rVV10 relaxation in a fixed cell, 7 runs (52 atoms, 80 k-points): from 9 s (1 step) to 91 s (8 steps) on 16 vCPUs, summing to 4.5 min.", "r²SCAN+rVV10 single point with band energies, 3 runs (52 atoms, 24 k-points, bands at 36 k-points): 15 to 16 s each on 16 vCPUs (Intel Xeon), summing to 47 s.", "Together these used 85 vCPU-minutes."]}}